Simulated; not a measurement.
{"material": "amorphous Si₆₆Al₃₄ oxynitride with 60% N", "nominal_atomic_percent": {"Al": 14.12, "N": 35.08, "O": 23.39, "Si": 27.41}, "how_its_cells_were_made": "The learned potential PET-MAD-S 1.6 cooled 6 melts of about 100 atoms (starting temperature 3700 to 4200 K) at 82 to 93 K/ps, with its pressure corrected to DFT's, to 45% of their starting temperature, and then to 300 K in a few ps. VASP, in r²SCAN+rVV10 without spin, then relaxed each glass's atoms and volume at 0 K. Springs kept the hot anions from pairing. So fast a quench leaves more disorder than a real glass has, and the composition may really crystallise or unmix.", "cell": "Number 2 of 6. One cell's values scatter about the glass's.", "atoms_in_the_cell": {"Al": 14, "N": 34, "O": 24, "Si": 27}, "structure": {"method": "A learned potential's quench, last relaxed in r²SCAN+rVV10 by our DFT code.", "cubic_cell_side_angstrom": 10.374, "positions_angstrom": {"Al": [[1.74, 5.49, 7.26], [8.59, 9.7, 6.56], [4.11, 4.7, 6.28], [1.7, 0.74, 2.69], [7.02, 6.64, 6.4], [8.04, 7.38, 0.93], [9.68, 1.85, 1.47], [10.36, 1.69, 8.73], [6.25, 3.07, 4.18], [7.45, 4.39, 1.33], [1.18, 8.98, 0.15], [2.07, 3.23, 0.62], [5.17, 0.79, 2.78], [1.69, 9.93, 8.0]], "N": [[6.74, 0.07, 1.93], [3.07, 6.85, 7.07], [1.62, 2.95, 4.69], [8.93, 3.36, 1.86], [8.77, 9.06, 0.66], [5.16, 3.96, 7.94], [0.36, 10.09, 9.26], [7.32, 8.57, 5.71], [4.36, 9.55, 2.13], [5.64, 0.07, 7.02], [5.62, 5.07, 1.48], [3.94, 3.14, 0.18], [9.02, 1.39, 10.19], [5.85, 7.65, 7.51], [10.22, 5.01, 3.62], [5.82, 9.3, 9.77], [2.63, 3.96, 7.18], [1.35, 1.33, 7.26], [8.59, 5.88, 1.89], [6.32, 1.72, 9.22], [7.66, 4.05, 9.89], [8.05, 9.92, 8.32], [7.8, 5.27, 7.36], [3.53, 6.9, 2.1], [7.41, 6.81, 9.68], [3.23, 4.02, 2.62], [2.29, 8.28, 4.15], [0.96, 4.74, 0.9], [9.88, 8.74, 5.41], [6.74, 2.74, 6.06], [3.36, 5.86, 4.8], [8.89, 2.46, 7.91], [3.59, 1.51, 5.58], [4.52, 6.9, 9.79]], "O": [[8.64, 0.81, 5.73], [1.94, 6.05, 9.06], [0.49, 5.28, 6.12], [9.53, 0.49, 2.57], [0.66, 7.39, 0.47], [4.59, 8.45, 5.31], [1.38, 2.71, 9.35], [5.62, 2.62, 2.41], [1.87, 9.17, 6.49], [7.28, 4.37, 3.68], [2.52, 8.71, 9.16], [3.7, 1.71, 8.46], [9.8, 5.7, 9.17], [1.13, 1.93, 1.53], [6.15, 7.68, 1.44], [8.2, 6.53, 4.73], [1.27, 0.37, 4.49], [8.34, 8.53, 3.06], [4.59, 3.57, 4.72], [5.8, 5.37, 5.92], [5.86, 1.16, 4.39], [3.34, 1.47, 3.01], [9.4, 3.23, 5.37], [1.8, 9.48, 1.81]], "Si": [[0.68, 5.96, 10.15], [8.33, 9.88, 2.1], [5.73, 9.32, 1.14], [5.25, 1.35, 5.93], [6.49, 4.25, 7.0], [5.75, 8.86, 6.37], [10.0, 4.63, 1.94], [1.91, 1.51, 5.64], [0.33, 4.12, 5.0], [6.41, 0.1, 8.63], [8.46, 2.3, 6.29], [7.91, 2.47, 9.33], [2.39, 2.57, 8.0], [8.52, 5.4, 3.59], [9.03, 10.06, 9.7], [3.19, 7.2, 8.75], [6.02, 7.64, 9.15], [8.16, 5.43, 9.0], [3.29, 7.45, 5.45], [8.52, 8.15, 4.6], [4.87, 2.74, 9.09], [4.64, 3.7, 1.59], [3.29, 5.61, 3.19], [1.11, 9.13, 5.07], [4.93, 6.54, 1.05], [3.25, 2.82, 4.06], [3.07, 8.54, 2.59]]}}, "density": {"method": "The volume that VASP's r²SCAN+rVV10 gave after the learned potential's quench.", "known_error": "It was 4% from the measured density (root mean square) in 45 oxide glasses and dense films.", "g_per_cm3": 2.97}, "thermal_conductivity": {"method": "Calculated by the harmonic theory of Allen and Feldman, in r²SCAN+rVV10 without spin, by our plane-wave PAW DFT code. That relaxed the cell's atoms again at its volume, to 0.003 eV/Å, and found its force constants by perturbation theory, at 500 eV and Γ. They were interpolated to 4×4×4 wavevectors, with the long-ranged forces of the Born charges. A mode's diffusivity sums its couplings to the others by the heat flux, and we gave that sum's delta function a Gaussian's standard deviation of 1.7 meV, which is four spacings of the lower half of the modes. The modes have Bose–Einstein statistics, and the structure is frozen at every temperature. Anharmonicity, the long free paths of sound waves, any electrons' heat and a film's interfaces are left out.", "known_error": "It usually reads low, and it failed its check on films. For about 55 bulk oxide glasses at room temperature, it gave a median 0.8 of the measured value, and 0.65 to 1.1 for eight in ten. About a quarter of those were measured as diffusivities, which we multiplied by our own heat capacities. For 19 oxide and nitride films the median was 0.8 too, but that range was 0.5 to 1.6, and it predicted the changes between one laboratory's films no better than assuming none. In–Zn and In–Ga–Zn oxides read 0.45 to 0.75, and no oxide of Hf or Zr could be checked. Other temperatures are nearly unchecked, and the cold values can be much lower still, as Si₃N₄'s was at 100 K.", "cautions": ["Some of these results are doubtful; see the notes after them."], "at_300_k_w_per_m_k": 1.33, "along_x_y_and_z_at_300_k_w_per_m_k": [1.27, 1.36, 1.37], "by_temperature_w_per_m_k": {"100 K": 0.501, "150 K": 0.8, "200 K": 1.03, "250 K": 1.2, "300 K": 1.33, "400 K": 1.51, "500 K": 1.61, "600 K": 1.68}, "notes_on_the_results": {"cautions": ["In this cell, halving or doubling the Gaussian changes the value at 100 K by 12%."]}}, "dielectric_response": {"method": "Perturbation theory in r²SCAN+rVV10 by our DFT code, on a shifted 2×2×2 mesh, with the ions' part from the harmonic modes at Γ. One soft mode can dominate that part in a cell.", "known_error": "These weren't themselves checked against measurements. In 356 oxide cells both constants were a median 2% above those of a method in VASP, whose static constant erred by about 25% against measured oxides. That one was 1.6 to 1.8 times too high for five of nine films with much La or Zr, and only 0.4 to 0.6 of the four highest measured constants, those of Nb₂O₅, SrTa₂O₆, LaLuO₃ and a bismuth borate.", "electronic_dielectric_constant": 3.48, "static_dielectric_constant": 8.54, "mean_born_charges_e": {"Al": 2.86, "N": -2.31, "O": -2.0, "Si": 3.2}}, "run_times": ["r²SCAN+rVV10 relaxation, perturbation theory with a field and Allen–Feldman sums in our DFT code (99 atoms): 236 s on 16 vCPUs (AMD EPYC)."]}